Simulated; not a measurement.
{"formula": "IrPtGe2", "space_group": "Pmn2_1", "property": "electric field gradients and quadrupole couplings", "method": {"name": "r²SCAN", "program": "dft", "known_error": "These runs use's own PAW data, which differ from the ground state's."}, "notes": ["The gradients are for atoms at rest. Vzz is the tensor's principal value of largest size. A coupling is the size of eQVzz/h, for the isotope's tabulated quadrupole moment Q (Stone, IAEA, INDC(NDS)-0833, 2021). A site's number counts its element's sites in the structure's order.", "Spin–orbit coupling is left out, which can move the gradients at and beside Ir and Pt. In our tests it moved some heavy elements' by next to nothing, and Bi's in Bi₂Se₃ by over half.", "We haven't compared a gradient at Pt with measurement, so the known error doesn't cover it."], "caution": "Some of these results are doubtful; see the notes after them.", "structure": {"cell": {"a": 3.678, "b": 5.551, "c": 6.234}, "sites": [["Ir", "2a", 0, 0.2473, 0], ["Pt", "2a", 0, 0.7493, 0.0967], ["Ge", "2a", 0, 0.4415, 0.3797], ["Ge", "2a", 0, 0.9355, 0.7126]], "relaxed_in": "r²SCAN", "starting_structure": "a calculated one from the Open Quantum Materials Database"}, "values": {"sites": {"Ir": {"Vzz_1e21_V_per_m2": 11.1, "asymmetry": 0.34, "Vzz_axis": "along a", "isotope": "191Ir", "quadrupole_coupling_size_MHz": 219, "highest_NQR_line_MHz": 112}, "Pt": {"Vzz_1e21_V_per_m2": 15.1, "asymmetry": 0.58}, "Ge1": {"Vzz_1e21_V_per_m2": -4.91, "asymmetry": 0.46, "isotope": "73Ge", "quadrupole_coupling_size_MHz": 23.3, "highest_NQR_line_MHz": 3.81}, "Ge2": {"Vzz_1e21_V_per_m2": 11.0, "asymmetry": 0.89, "isotope": "73Ge", "quadrupole_coupling_size_MHz": 52.0, "highest_NQR_line_MHz": 8.09}}}, "ground_state": {"method": "r²SCAN", "program": "dft", "energy_above_hull_meV_per_atom": 7, "magnetic_order": "none"}, "notes_on_the_results": {"notes": ["By Löwdin's projections in the DFT code, Ir's d orbitals hold 8.11 electrons, and dxy + dx²−y² − (dxz + dyz)/2 − dz² is −0.09, with z along the axis of Vzz. These counts move charge from anions to cations, so they compare only between sites with like neighbours, and to about 0.03 electron. A positive imbalance makes Vzz more positive, but uneven p orbitals, which aren't counted, often outweigh it.", "The gradient at Pt is what is left of large parts that cancel.", "The gradient at Ir is less sure than the known error says.", "At Pt, Ge1 and Ge2, a coarser mesh of k-points may change the gradient by up to a quarter, or by 0.04 × 10²¹ V/m² where it is small.", "Where the asymmetry is near 1, Vzz's sign and axis say little.", "The remaining notes are on the crystal's structure and ground state.", "The crystal lies 7 meV per atom above another structure of this formula, one from OQMD in space group Pmc2_1."]}, "run_times": {"this_property": ["r²SCAN single point with electric field gradients (8 atoms, 3,168 k-points): 3.6 min on 4 vCPUs (Intel Xeon).", "r²SCAN single point with electric field gradients on a coarser k-mesh as a check (8 atoms, 1,344 k-points): 1.7 min on 4 vCPUs (Intel Xeon).", "r²SCAN single point (8 atoms, 700 k-points): 75 s on 4 vCPUs (Intel Xeon).", "Together these used 26 vCPU-minutes."]}}